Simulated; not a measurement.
{"formula": "BaEu2ZnO5", "space_group": "Pnma", "property": "band gap and magnetic moments under pressure", "method": {"name": "r²SCAN, from cells of slightly less and more volume with the shape and atoms relaxed, at 0 K", "program": "dft", "known_error": "In our tests of r²SCAN on nine mostly stiff crystals without moments, the gap's dE/d ln V was on average 1.0 eV from the measured one and its dE/dP 7 meV per GPa, though a soft crystal's error per GPa can be many times that, and those tests say nothing of a magnet's slopes."}, "notes": ["The remaining notes are on the crystal's structure and ground state.", "r²SCAN puts Eu's filled 4f levels too high, which narrows the gap of a compound of divalent Eu or closes it, and its volume can be 5% too small. It also binds trivalent Eu too weakly, by about 0.6 eV for each Eu atom beyond its usual error, in our test against measurement.", "Beside the open 4f shell of trivalent Ce, Eu or Yb, the gap in r²SCAN usually opens at the 4f levels, and was 4 to 8 times too narrow in our tests on five oxides.", "r²SCAN can choose the wrong magnetic order, or give one to a crystal that really has none."], "caution": "Some of these results are doubtful; see the notes after them.", "values": {"gap_slope_with_pressure_meV_per_GPa": -1.7, "gap_slope_with_log_volume_eV": 0.21, "least_direct_gap_slope_with_log_volume_eV": 0.11, "log_moment_slope_with_log_volume": 0.14, "hydrostatic_bulk_modulus_GPa": 125}, "structure": {"cell": {"a": 12.522, "b": 5.778, "c": 7.2}, "sites": [["Ba", "4c", 0.0998, 0.25, 0.073], ["Eu", "4c", 0.2092, 0.25, 0.6166], ["Eu", "4c", 0.4263, 0.25, 0.895], ["Zn", "4c", 0.3506, 0.25, 0.3052], ["O", "4c", 0.4017, 0.25, 0.5651], ["O", "8d", 0.0655, 0.5052, 0.6688], ["O", "8d", 0.2253, 0.004, 0.353]], "relaxed_in": "r²SCAN", "starting_structure": "a measured one from the Crystallography Open Database"}, "ground_state": {"method": "r²SCAN", "program": "dft", "energy_above_hull_meV_per_atom": 1, "band_gap_eV": 0.25, "magnetic_order": "ferromagnetic"}, "notes_on_the_results": {"notes": ["With 1% less and more volume (steps of 0.01 in ln V), and the shape and atoms relaxed, in the same magnetic order, the pressure changes by +1.28 and −1.22 GPa, which is a bulk modulus of 125 GPa. Each 1% of volume changes a by 0.31%, b by 0.28% and c by 0.40%.", "The r²SCAN gap changes by −2 meV when squeezed and by +2 meV when stretched, so dE/d ln V is 0.21 eV and dE/dP is −1.7 meV per GPa.", "The least direct gap changes by −1 meV when squeezed and by +1 meV when stretched, so its dE/d ln V is 0.11 eV and its dE/dP is −0.9 meV per GPa.", "The integral of the spin density's size, which is 1.41 μB per atom, changes by −0.14% when squeezed and by +0.14% when stretched, so d ln m/d ln V is 0.14. The net moment doesn't change.", "A slope of under 1 eV in the volume is within the method's error, so even its sign is unsure.", "The remaining notes are on the crystal's structure and ground state.", "Its Eu has a moment of about 6 μB, which marks it as trivalent, or nearly so. The real trivalent ion has no moment in its ground state, since its orbital moment, which is left out here, cancels its spin. r²SCAN also puts its one empty majority-spin 4f level at or just above the Fermi level, which closes any real gap or makes it far too narrow."]}, "run_times": {"this_property": ["r²SCAN relaxation in a fixed cell, 6 runs (36 atoms, 80 k-points, spin-polarised): from 50 s (3 steps) to 3.0 min (5 steps) on 16 vCPUs, summing to 9.7 min.", "r²SCAN single point with band energies, 3 runs (36 atoms, 80 k-points, spin-polarised): from 68 s (bands at 90 k-points) to 3.3 min (bands at 82 k-points) on 16 vCPUs, summing to 5.9 min.", "Together these used 4.2 vCPU-hours."]}}